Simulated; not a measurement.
{"material": "amorphous SiO₂/largely crystalline HfO₂ with an oxide layer of 75% Ac and 25% Y", "family": "dipole layers between amorphous silica and largely crystalline hafnia", "design": {"dopant": "Y", "codopant": "Ac", "share": 75}, "added_cations_1e14_per_cm2": {"Ac": 5.44, "Y": 1.81}, "method": "Learned potentials made this structure. NEP89 quenched the two films, and PET-MAD relaxed them, and then, with every mass set to 25 u, melted the middle of the stack at 5000 K, held it at 3200 K for 4.5 ps, cooled it to 1400 K in 9 ps and then to 100 K, and relaxed it. r²SCAN at 500 eV (PAW, Γ point, dipole correction) then relaxed it for up to 12 steps, towards 0.12 eV/Å. Atoms tagged 0 stayed where the potentials put them, and those tagged 2 moved as one body. The undoped stacks' and crystalline oxides' values were calculated beforehand in the DFT code, with the same PAW files. A threshold shift is the vacuum step of a blank, which is the same stack with a layer of HfO₂, less this stack's.", "check_against_measurements": "This method missed its check: for six elements, differences between mean shifts were 0.32 V off, where 0.25 was allowed and predicting no change gives 0.44. That supports a large change's direction, and not its size. The other quantities are unchecked. No measured shift was compared for Ac. Measured with Y alone, in other stacks: −0.14 V for 0.1 nm of its oxide, and −0.22 V for 0.7 nm (Zheng et al., IEEE Transactions on Electron Devices, 2022).", "limits": "There is no silicon channel, gate metal or fixed charge, and the layer was put at the interface by hand. The potentials have no explicit long-range electrostatics. PET-MAD's energies favour large dipoles more than r²SCAN's do, so it probably exaggerates differences between layers. The slab's free faces can set its gap. The melt's height is fixed by an assumed volume for each oxide, which the added thickness mostly repeats.", "note": "This is one small glass. Its step scatters from glass to glass by 0.6 to 1.2 V, depending on the layer, so only the mean of many is a prediction. A state's shares are as the DFT code divides it among the atoms, and another division would give other shares.", "zero_of_the_shifts": "The blank only adds HfO₂ to HfO₂, which should shift nothing, yet its vacuum step lies 0.26 ± 0.05 V from that of the stack with no layer, for an unknown cause. So the zero of these shifts is unsure by about that much, and those from the blank were mostly more negative than the measured ones.", "threshold_shift_of_all_cells_V": {"mean": -0.555, "standard_error": 0.07, "cells": 128, "mean_from_the_stack_with_no_layer": -0.291}, "r2SCAN": {"vacuum_step_hafnia_less_silica_eV": -1.917, "slab_gap_eV": 3.657, "highest_filled_state_shares": {"O": 0.94, "Si": 0.03, "Hf": 0.01, "Ac": 0.01, "Y": 0.0}, "lowest_empty_state_shares": {"O": 0.41, "Si": 0.0, "Hf": 0.57, "Ac": 0.02, "Y": 0.0}, "threshold_shift_V": 0.966, "largest_force_left_eV_per_angstrom": 0.097, "dopants": {"Ac": {"effective_coordination_number": 5.49, "oxygen_bond_angstrom": 2.522, "share_of_its_oxygens_on_Si": 0.43, "share_of_its_oxygens_on_Hf": 0.6}, "Y": {"effective_coordination_number": 4.53, "oxygen_bond_angstrom": 2.232, "share_of_its_oxygens_on_Si": 0.5, "share_of_its_oxygens_on_Hf": 0.4}}, "Si_O_Si_bridges": 40, "oxygens_on_one_Si": 16, "O_O_bonds": 0}, "structure_from_the_learned_potentials": {"cell_angstrom": [10.5, 10.5, 30.0], "elements": "O O O O Si O O Si O O O Si O O Si O O Si O O O O O O O O O O Si O Si O Si O O Si O Si O O O O Si O Si O O Si O O Si Si Si O O Si O O O O O Si Si O Si Si O Si Si Si O O O O O O O O O O Hf Hf Hf Hf Hf O Hf O O Hf Hf O O O O O O O O Hf O O O Hf Hf O Hf O O Hf Hf O Hf O O Hf O O O O O O Hf O O Hf Hf Hf O O Hf Hf Hf O Hf O O O O O O O O O O O Ac O O O Ac O O Y O Y Ac Ac O O Ac O Ac O", "tags": "01000010101100001000110010110110011101110110101010101000111111100011011021212121222121112212122222112212122111122221211112211211211122221111122111111111111111111111", "positions_angstrom": [[1.927, 1.31, 7.796], [9.148, 6.806, 12.639], [3.949, 4.829, 6.024], [0.362, 1.265, 5.675], [1.901, 1.433, 6.163], [4.692, 8.739, 5.54], [6.515, 6.956, 12.243], [2.369, 4.428, 6.154], [0.091, 4.745, 14.251], [0.579, 6.617, 7.598], [10.363, 8.197, 10.108], [5.726, 5.557, 11.816], [9.398, 4.539, 7.376], [5.057, 4.369, 8.225], [8.849, 8.543, 6.22], [2.846, 0.21, 5.648], [1.075, 9.41, 12.162], [0.757, 1.27, 8.912], [10.086, 7.746, 5.499], [2.122, 8.178, 6.019], [9.256, 0.881, 11.735], [9.324, 1.509, 15.168], [7.41, 8.107, 5.587], [7.438, 3.297, 8.601], [5.429, 2.61, 10.155], [5.612, 6.641, 6.834], [4.864, 8.021, 9.804], [2.344, 7.847, 10.54], [5.364, 5.053, 6.794], [9.704, 3.546, 12.055], [0.437, 1.508, 14.802], [6.166, 9.104, 7.659], [8.04, 3.655, 7.124], [0.704, 1.674, 13.158], [0.139, 5.096, 9.689], [8.927, 8.417, 9.36], [9.86, 1.13, 8.108], [0.867, 5.747, 15.223], [4.1, 1.14, 11.837], [0.605, 2.159, 10.305], [2.357, 2.89, 5.601], [8.325, 9.888, 9.753], [7.936, 7.493, 11.79], [6.804, 4.389, 6.313], [10.311, 2.107, 11.774], [1.598, 4.3, 7.61], [4.085, 8.648, 12.344], [5.981, 8.136, 6.351], [8.196, 9.088, 12.218], [1.528, 5.65, 5.4], [5.269, 1.138, 10.773], [9.491, 1.085, 6.52], [6.09, 3.822, 9.358], [8.904, 10.156, 6.069], [3.611, 9.394, 7.846], [0.962, 7.053, 6.081], [0.98, 7.128, 14.321], [1.212, 10.32, 9.633], [8.037, 7.341, 10.186], [1.046, 0.01, 15.22], [6.359, 5.016, 10.415], [8.056, 10.442, 11.25], [3.908, 7.693, 11.091], [8.875, 8.168, 7.794], [4.966, 9.235, 8.737], [0.256, 5.11, 8.114], [4.179, 6.11, 11.514], [8.428, 0.347, 15.975], [3.306, 9.262, 6.247], [1.186, 9.027, 10.575], [5.114, 0.116, 9.537], [8.444, 2.309, 6.3], [2.562, 6.63, 24.538], [2.69, 0.229, 20.928], [2.558, 1.381, 24.541], [1.526, 8.174, 17.035], [6.06, 9.071, 24.597], [2.314, 5.24, 15.943], [4.307, 1.421, 22.587], [6.07, 4.316, 15.917], [9.561, 5.259, 23.067], [4.31, 2.674, 24.171], [0.811, 7.923, 24.168], [8.297, 3.911, 19.391], [7.809, 7.924, 24.168], [7.772, 3.099, 17.689], [0.621, 8.423, 20.488], [9.987, 10.454, 20.924], [7.809, 1.423, 22.586], [0.81, 2.673, 24.169], [1.001, 1.19, 20.073], [2.561, 9.071, 24.6], [2.704, 5.227, 20.957], [0.812, 4.145, 22.78], [0.806, 1.422, 22.585], [2.561, 3.822, 24.598], [9.559, 6.628, 24.539], [7.808, 6.673, 22.584], [1.614, 4.368, 18.374], [1.953, 6.347, 17.738], [6.058, 6.63, 24.539], [9.56, 3.819, 24.592], [2.056, 2.808, 20.554], [2.563, 0.009, 23.072], [2.164, 10.004, 17.157], [6.06, 1.381, 24.541], [6.06, 5.26, 23.068], [5.792, 0.153, 20.95], [9.451, 5.131, 20.818], [0.914, 4.452, 20.243], [4.172, 6.479, 20.42], [7.81, 9.396, 22.781], [6.06, 0.01, 23.071], [9.561, 9.068, 24.592], [6.061, 3.821, 24.595], [7.476, 6.939, 20.527], [4.308, 6.671, 22.582], [1.928, 1.442, 18.104], [8.802, 0.041, 17.523], [10.016, 2.731, 19.722], [5.912, 5.413, 20.92], [4.31, 4.144, 22.781], [4.31, 7.922, 24.169], [7.57, 5.878, 18.802], [3.762, 9.726, 15.847], [7.811, 2.674, 24.169], [5.851, 2.639, 16.952], [5.396, 10.023, 16.98], [4.31, 9.394, 22.782], [4.085, 1.957, 16.141], [4.225, 9.547, 20.33], [2.627, 3.054, 16.999], [9.562, 0.009, 23.069], [0.814, 9.396, 22.782], [2.561, 5.259, 23.068], [7.81, 4.146, 22.78], [5.795, 0.987, 18.338], [3.838, 9.703, 18.393], [7.744, 6.455, 15.859], [9.034, 8.1, 20.048], [0.068, 6.054, 16.629], [9.561, 1.377, 24.541], [0.809, 6.67, 22.584], [8.791, 9.424, 15.237], [1.271, 2.583, 15.621], [6.053, 4.566, 13.005], [3.142, 10.387, 13.458], [4.47, 3.555, 18.151], [2.861, 8.057, 20.665], [5.73, 7.973, 20.311], [7.969, 4.638, 14.388], [7.013, 2.844, 20.289], [6.405, 8.408, 17.365], [6.007, 6.122, 17.129], [3.928, 6.415, 18.394], [10.155, 8.712, 13.679], [4.586, 2.677, 20.442], [7.875, 0.589, 19.755], [6.818, 0.763, 15.892], [1.028, 9.702, 19.058], [9.054, 7.85, 17.245], [0.844, 6.679, 19.446], [0.596, 5.462, 11.845], [6.673, 0.677, 11.504]]}, "structure_after_r2SCAN": {"cell_angstrom": [10.5, 10.5, 30.0], "elements": "O O O O Si O O Si O O O Si O O Si O O Si O O O O O O O O O O Si O Si O Si O O Si O Si O O O O Si O Si O O Si O O Si Si Si O O Si O O O O O Si Si O Si Si O Si Si Si O O O O O O O O O O Hf Hf Hf Hf Hf O Hf O O Hf Hf O O O O O O O O Hf O O O Hf Hf O Hf O O Hf Hf O Hf O O Hf O O O O O O Hf O O Hf Hf Hf O O Hf Hf Hf O Hf O O O O O O O O O O O Ac O O O Ac O O Y O Y Ac Ac O O Ac O Ac O", "tags": "01000010101100001000110010110110011101110110101010101000111111100011011021212121222121112212122222112212122111122221211112211211211122221111122111111111111111111111", "positions_angstrom": [[1.927, 1.31, 7.796], [9.033, 6.784, 12.511], [3.949, 4.829, 6.024], [0.362, 1.265, 5.675], [1.901, 1.433, 6.163], [4.692, 8.739, 5.54], [6.41, 6.838, 12.252], [2.369, 4.428, 6.154], [-0.036, 4.735, 14.157], [0.579, 6.617, 7.598], [10.228, 8.211, 10.12], [5.561, 5.489, 11.75], [9.398, 4.539, 7.376], [5.057, 4.369, 8.225], [8.849, 8.543, 6.22], [2.846, 0.21, 5.648], [1.007, 9.394, 12.086], [0.757, 1.27, 8.912], [10.086, 7.746, 5.499], [2.122, 8.178, 6.019], [9.242, 0.78, 11.715], [9.242, 1.657, 14.981], [7.41, 8.107, 5.587], [7.438, 3.297, 8.601], [5.398, 2.611, 10.087], [5.612, 6.641, 6.834], [4.811, 7.981, 9.744], [2.246, 7.817, 10.418], [5.364, 5.053, 6.794], [9.542, 3.496, 11.984], [0.361, 1.619, 14.676], [6.166, 9.104, 7.659], [8.04, 3.655, 7.124], [0.684, 1.715, 13.043], [0.108, 5.077, 9.674], [8.808, 8.436, 9.35], [9.86, 1.13, 8.108], [0.738, 5.779, 15.083], [4.018, 1.22, 11.751], [0.579, 2.148, 10.289], [2.357, 2.89, 5.601], [8.204, 9.913, 9.71], [7.78, 7.446, 11.715], [6.804, 4.389, 6.313], [10.215, 2.09, 11.713], [1.598, 4.3, 7.61], [3.982, 8.638, 12.231], [5.981, 8.136, 6.351], [7.999, 9.05, 12.142], [1.528, 5.65, 5.4], [5.234, 1.17, 10.754], [9.491, 1.085, 6.52], [6.089, 3.822, 9.341], [8.904, 10.156, 6.069], [3.611, 9.394, 7.846], [0.962, 7.053, 6.081], [0.85, 7.117, 14.127], [1.168, 10.289, 9.571], [7.855, 7.364, 10.105], [0.975, 0.154, 15.149], [6.322, 5.031, 10.38], [7.963, 10.442, 11.222], [3.803, 7.673, 10.994], [8.875, 8.168, 7.794], [4.966, 9.235, 8.737], [0.256, 5.11, 8.114], [4.045, 6.083, 11.404], [8.337, 0.475, 15.738], [3.306, 9.262, 6.247], [1.1, 8.998, 10.51], [5.131, 0.086, 9.563], [8.444, 2.309, 6.3], [2.483, 6.825, 24.288], [2.602, 0.393, 20.692], [2.479, 1.576, 24.291], [1.424, 8.296, 16.818], [5.981, 9.265, 24.347], [2.225, 5.323, 15.745], [4.228, 1.615, 22.337], [5.959, 4.461, 15.705], [9.481, 5.454, 22.817], [4.231, 2.868, 23.921], [0.732, 8.117, 23.919], [8.257, 4.089, 19.047], [7.73, 8.118, 23.918], [7.715, 3.21, 17.397], [0.549, 8.586, 20.253], [9.926, 10.641, 20.691], [7.73, 1.618, 22.336], [0.731, 2.867, 23.92], [0.936, 1.372, 19.813], [2.482, 9.266, 24.35], [2.641, 5.406, 20.716], [0.732, 4.339, 22.531], [0.727, 1.616, 22.335], [2.481, 4.017, 24.348], [9.48, 6.822, 24.289], [7.728, 6.867, 22.334], [1.566, 4.511, 18.174], [1.884, 6.486, 17.516], [5.979, 6.824, 24.289], [9.481, 4.013, 24.342], [1.975, 2.978, 20.351], [2.483, 0.204, 22.822], [2.081, 10.125, 16.959], [5.981, 1.575, 24.291], [5.981, 5.454, 22.818], [5.711, 0.347, 20.723], [9.341, 5.334, 20.57], [0.835, 4.618, 20.009], [4.106, 6.659, 20.152], [7.73, 9.591, 22.531], [5.981, 0.204, 22.821], [9.482, 9.262, 24.342], [5.982, 4.016, 24.346], [7.414, 7.075, 20.254], [4.229, 6.865, 22.332], [1.858, 1.585, 17.9], [8.709, 0.173, 17.287], [9.973, 2.928, 19.454], [5.831, 5.588, 20.688], [4.231, 4.338, 22.531], [4.23, 8.116, 23.919], [7.488, 6.046, 18.516], [3.672, 9.774, 15.666], [7.731, 2.868, 23.919], [5.758, 2.784, 16.706], [5.307, 10.195, 16.748], [4.231, 9.589, 22.532], [4.0, 2.026, 15.932], [4.159, 9.72, 20.107], [2.562, 3.196, 16.788], [9.482, 0.204, 22.819], [0.735, 9.59, 22.532], [2.481, 5.453, 22.818], [7.73, 4.34, 22.53], [5.726, 1.164, 18.112], [3.776, 9.894, 18.19], [7.687, 6.594, 15.597], [8.96, 8.26, 19.812], [-0.017, 6.122, 16.492], [9.481, 1.572, 24.292], [0.73, 6.865, 22.334], [8.721, 9.566, 14.996], [1.191, 2.725, 15.451], [5.781, 4.423, 12.881], [3.033, 10.441, 13.34], [4.376, 3.702, 17.893], [2.801, 8.228, 20.439], [5.663, 8.14, 20.078], [7.867, 4.672, 14.119], [6.982, 3.077, 20.001], [6.318, 8.592, 17.105], [5.938, 6.324, 16.785], [3.853, 6.591, 18.149], [10.001, 8.684, 13.48], [4.522, 2.875, 20.189], [7.806, 0.775, 19.508], [6.733, 0.891, 15.63], [0.947, 9.839, 18.822], [8.991, 8.002, 17.045], [0.784, 6.838, 19.226], [0.608, 5.435, 11.822], [6.642, 0.771, 11.514]]}, "run_times": ["melt and quench of 2 cells with the learned potential PET-MAD, 64 runs (164 atoms): 2,298 to 8,428 s each on 4 vCPUs (AMD EPYC, Intel Xeon).", "r²SCAN relaxation, 128 runs (164 atoms): 363 to 3,059 s each on 16 vCPUs (AMD EPYC, Intel Xeon).", "HSE06 single point, 4 runs (164 atoms): 1,008 to 1,417 s each on 16 vCPUs (AMD EPYC, Intel Xeon)."]}